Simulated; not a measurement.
{"formula": "Sr2DyNbO6", "space_group": "P2_1/c", "property": "relaxed structure and formation energy", "method": {"name": "r²SCAN", "program": "our DFT code", "known_error": "On compounds of trivalent lanthanides with 4f in the core in our tests, it missed measured volumes by 1.5% and five formation enthalpies by 0.1 eV per atom on average."}, "notes": ["A learned potential took the relaxation's first steps, and DFT finished it. No distortion of lower symmetry was looked for, except any that an order of spins or orbitals brings, so the crystal may be unstable against one.", "The hull is built from a list of measured and predicted phases of these elements, in the same method. Most of those were relaxed by a learned potential and then loosely by DFT, which in a few left the potential's cell as it was.", "A label such as O1 counts that element's sites, in the structure's order.", "Dy is calculated as trivalent, with its 4f electrons held in the core, so their moment and levels are left out. Its PAW file is pslibrary's, regenerated with an added f projector that was set by agreement with VASP.", "The gap in r²SCAN is usually too narrow, but the 4f levels that are left out, above all Pr's and Tb's, can really lie inside a wide gap, and make the real one narrower still."], "values": {"formation_energy_eV_per_atom": -3.395, "energy_above_hull_meV_per_atom": 0, "band_gap_eV": 3.83, "gap_is_direct": false, "least_direct_gap_eV": 3.88, "density_g_per_cm3": 6.21, "volume_Å3_per_atom": 14.09, "magnetic_order_without_4f_moments": "none", "dimensions_of_bonding": 3, "is_polar": false, "nearest_neighbours_Å": {"Nb–O": 2.0, "Dy–O": 2.24, "Sr–O": 2.51}, "neighbours": {"Sr": "8 O at 2.51 to 2.92 Å [2 more O at 3.35 Å]", "Dy": "6 O (4 at 2.24 and 2 at 2.25 Å) [DyO₆ octahedron]", "Nb": "6 O (4 at 2.00 and 2 at 2.01 Å) [NbO₆ octahedron]", "O1": "1 Nb at 2.00 Å, 1 Dy at 2.24 Å and 2 Sr at 2.51 and 2.63 Å", "O2": "1 Nb at 2.00 Å, 1 Dy at 2.24 Å and 3 Sr (1 at 2.53, 1 at 2.80 and 1 at 2.92 Å)", "O3": "1 Nb at 2.01 Å, 1 Dy at 2.25 Å and 3 Sr (1 at 2.54, 1 at 2.79 and 1 at 2.92 Å)"}, "shortest_distances_of_other_pairs_Å": {"Sr–Dy": 3.41, "Sr–Nb": 3.42}, "lowest_mixture_of_other_formulas": [{"formula": "Sr4Nb2O9", "space_group": "P6_3/m", "share_of_atoms": 0.75, "formation_energy_eV_per_atom": -3.182, "structure_is_from": "the Materials Project"}, {"formula": "Dy2O3", "space_group": "Ia-3", "share_of_atoms": 0.25, "formation_energy_eV_per_atom": -3.904, "structure_is_from": "the Materials Project"}], "energy_above_that_mixture_meV_per_atom": -33}, "structure": {"cell": {"a": 5.805, "b": 5.886, "c": 10.067, "beta": 125.01}, "sites": [["Sr", "4e", 0.2582, 0.0375, 0.7496], ["Dy", "2a", 0, 0, 0], ["Nb", "2d", 0.5, 0, 0.5], ["O", "4e", 0.1839, 0.0243, 0.2654], ["O", "4e", 0.2673, 0.6966, 0.0415], ["O", "4e", 0.3511, 0.2251, 0.0451]], "relaxed_in": "r²SCAN", "before_relaxation": {"source": "a calculated one from the Open Quantum Materials Database", "space_group": "P2_1/c", "cell": {"a": 5.804, "b": 5.899, "c": 10.066, "beta": 124.98}, "sites": [["Sr", "4e", 0.2594, 0.0406, 0.749], ["Dy", "2a", 0, 0, 0], ["Nb", "2d", 0.5, 0, 0.5], ["O", "4e", 0.1764, 0.0275, 0.2644], ["O", "4e", 0.2681, 0.6974, 0.0444], ["O", "4e", 0.355, 0.2234, 0.0496]]}}, "notes_on_the_results": {"notes": ["The formation energy is relative to fcc Sr (ferromagnetic in r²SCAN, unlike the real metal; the moments lower it by about 8 meV per atom), hcp Dy (with weak ferromagnetic 5d moments in r²SCAN; another order or stacking of that metal may lie slightly lower), bcc Nb and O₂ molecules.", "Learned potentials relaxed some other structures of this formula and put them higher, and DFT didn't calculate them. The nearest is in space group Fm-3m, and is estimated to lie about 75 meV per atom higher.", "The relaxed crystal is itself among the listed phases, one built by analogy with a form of Sr₂YNbO₆.", "Formation energies here have false steps from one lanthanide to the next. In our tests against measurement, and relative to La₂O₃, the sesquioxides in plain r²SCAN are bound too weakly by 0.4 eV for each Pr, 0.25 for Nd and 0.1 for Sm, and too strongly for Tb to Tm. The energy above the hull mostly cancels these steps. These calculations overstate the lanthanides' contraction. In our r²SCAN tests against measured cells, insulators' volumes were typically 2% too large with Pr or Nd and 1 to 2% too small with Dy to Tm, against 0.5% too large with Y, La or Lu.", "No moments survive from a start with parallel spins.", "The band gap is indirect, from a point near k = (0.17, 0, −0.33) to Γ. At their nearest, the two edges' k-points lie 0.22 Å⁻¹ apart. The least direct gap lies at Γ. Here k is in the reciprocal axes of the conventional cell."]}, "run_times": {"relaxation_and_ground_state": ["The learned potential PET-OMat, first guess at the structure, which DFT may not use (20 atoms): 9 s on 4 vCPUs (AMD EPYC).", "Our DFT code, r²SCAN single point (20 atoms, 36 k-points, spin-polarised): 22 s on 4 vCPUs (AMD EPYC).", "Our DFT code, r²SCAN single point (20 atoms, 150 k-points): 7 s on 16 vCPUs (AMD EPYC).", "Our DFT code, r²SCAN relaxation (20 atoms, 36 k-points, 6 steps): 26 s on 16 vCPUs (Intel Xeon).", "Our DFT code, r²SCAN single point with band energies, 2 runs (20 atoms, 36 k-points): 8 s (bands at 96 k-points) and 35 s (bands at 71 k-points) on 16 vCPUs.", "Our DFT code, r²SCAN single point with band energies (20 atoms, 36 k-points, bands at 10 k-points): 15 s on 4 vCPUs (AMD EPYC).", "Together these used 23 vCPU-minutes."]}}